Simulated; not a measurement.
{"formula": "Ca3Ga2Si2", "space_group": "C2/m", "property": "orbital make-up of the electronic states", "method": {"name": "r²SCAN, with Löwdin's projections of the states", "program": "our DFT code", "known_error": "In our tests on 61 crystals, our DFT code and VASP agreed within 0.05 eV on a centre and 1 point on a share nine times in ten, but another choice of orbitals often changes a share by 10 to 60% of itself, and typically moves a centre by 0.1 eV, or by 0.3 for an early metal's d and 0.7 for a metal's p."}, "notes": ["Our DFT code projects the states on free atoms' orbitals, made orthogonal by Löwdin's method, and our own script averages over energy, so counts and shares are approximate.", "A shell's centre is the mean energy of the middle 80% of its filled states, over all its element's atoms, and its marks are the means around their 10% and 90% points. Its count includes its share of the bonds, so a formally empty shell has one too.", "Energies are from the Fermi level, and states are counted down to −17 eV. A shell may have gaps between its marks, so its centre is a mean and needn't be a level. Weight in a distant band can pull a mark far out, and the centre too.", "Densities of states are of both spins, and are converged to about 5%, except beside narrow peaks and in dips. Those at the Fermi level are averaged over about 0.1 eV, so beside a steep edge they take in its tail.", "The rest of the states lies in shells that aren't named, such as most elements' outer s, or in no orbital, as between the atoms. Most metals' empty p shells aren't projected on, so their neighbours' counts and shares take in part of that weight.", "The empty d shell of Ca is projected on for the shares, and not for the counts.", "The d shell of Ca is wide enough to take in part of the neighbours' states, so its weight at the Fermi level can be too high."], "values": {"filled_shells": {"Ga 4s": {"electrons_per_atom": 1.1, "centre_eV": -7.06, "lower_mark_eV": -9.5, "upper_mark_eV": -3.3}, "Ga 4p": {"electrons_per_atom": 2.8, "centre_eV": -2.74, "lower_mark_eV": -7.4, "upper_mark_eV": -0.6}, "Si 3p": {"electrons_per_atom": 3.6, "centre_eV": -2.31, "lower_mark_eV": -5.6, "upper_mark_eV": -0.8}}, "states_at_the_fermi_level_per_eV_per_atom": 0.34, "mean_states_per_eV_per_atom_in_ranges_from_the_fermi_level": {"−1.5 to 0 eV": 0.46, "−0.3 to 0 eV": 0.31, "0 to 0.3 eV": 0.38, "0 to 1.5 eV": 0.42}, "shares_at_the_fermi_level_percent": {"Ca 3d": 38, "Ga 4p": 30, "Si 3p": 21, "Ga 4s": 2, "the rest": 9}, "states_at_the_fermi_level_per_eV_per_atom_of_its_element": {"Ca 3d": 0.3, "Ga 4s": 0.019, "Ga 4p": 0.36, "Si 3p": 0.25}}, "structure": {"cell": {"a": 10.944, "b": 4.333, "c": 7.723, "beta": 115.31}, "sites": [["Ca", "2a", 0, 0, 0], ["Ca", "4i", 0.1827, 0, 0.6315], ["Ga", "4i", 0.3093, 0, 0.069], ["Si", "4i", 0.4766, 0, 0.6438]], "relaxed_in": "r²SCAN", "starting_structure": "a calculated one from the Alexandria database"}, "ground_state": {"method": "r²SCAN", "program": "our DFT code", "energy_above_hull_meV_per_atom": 60, "magnetic_order": "none"}, "notes_on_the_results": {"notes": ["Within 1.5 eV of the Fermi level the density of states, per eV and atom and averaged over about 0.1 eV, is highest (0.67) at −1.25 eV. Within 1.5 eV of the Fermi level it is lowest (0.26) at −0.40 eV.", "The remaining notes are on the crystal's structure and ground state.", "The crystal lies 60 meV per atom above another structure of this formula, one built by analogy in space group Immm."]}, "run_times": {"this_property": ["Our DFT code, r²SCAN single point with density of states, 2 runs (7 atoms, 10×10×10 k-mesh, 18×18×18 k-mesh for the density of states): 38 to 76 s each on 16 vCPUs.", "Of these, the runs added for the analysis of the shells (methods run: r²SCAN) used 10 vCPU-minutes.", "Of these, the runs added for the analysis of the Fermi level (methods run: r²SCAN) used 20 vCPU-minutes.", "A calculation may also rest on runs that weren't added for it."]}}